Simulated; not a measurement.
{"formula": "Zr3O3N2", "space_group": "Cmcm", "property": "point defect", "of": {"defect": "interstitial H"}, "method": {"name": "DD-RSH-CAM supercell at one k-point, with the atoms held where r²SCAN left them after a search in PBEsol, and corrected for its size", "program": "VASP 6.6.1, with our DFT code for the band gap and the permittivities, and pydefect 0.10.1 for the correction", "known_error": "Hydrogen's levels were 0.13 eV from measured ones on average in eight semiconductors, though in wide gaps it came out deep where a shallow state is also seen."}, "notes": ["Charges from +1 to −3 were calculated, in a supercell of 80 atoms whose images lie 10.6 Å apart. There, at one mean-value k-point, away from Γ, VASP relaxed 19 defect structures with PBEsol, and then, with r²SCAN, the best at each charge that the defect held. A relaxation stops, often at its first step in the second functional, once it is predicted to gain under 4 meV more in the first or 8 meV in the second, and that gain is counted. One that runs out of steps may have up to 50 meV left. The size correction (after Kumagai and Oba) uses a static permittivity of 13 to 25 by axis.", "VASP then ran DD-RSH-CAM on six of the defect's structures and on the perfect cell, with the atoms held. Those are the states that were stable in r²SCAN or might become so, and the hybrid hasn't tested any other charge. The valence-band top is the perfect cell's highest level, moved by r²SCAN's step from its k-point to the true top, and the gap of 4.8 eV is DD-RSH-CAM's by our DFT code. DD-RSH-CAM's share of exact exchange falls from 100% at short range to 19% at long range, which is the inverse of the crystal's electronic permittivity, and is half way between at 0.4 Å. Where a band edge is made of d levels whose shell isn't full, DD-RSH-CAM's gap can be far too wide: by 1 to 3 eV in the monoxides from MnO to NiO (Liu et al., 2020, J. Phys.: Condens. Matter 32, 015502). In our tests it is 0.7 eV too wide in TiO₂, whose shell is empty, and in LiCoO₂, whose cobalt has no moment, it is 6.5 eV where HSE06 gives 4.2.", "The study in r²SCAN has these doubts. A charge more negative than −1 would be unusual for this defect, and isn't counted. Its last electrons may be trapped on the host's atoms beside it. Whether a charge more negative than −1 is stable isn't known, since that turns on an energy that this method can't give. The hybrid ran only on its structures, so a level beside a charge of −2 isn't settled here either.", "Only its likeliest places were calculated, so a lower one may have been missed. Only the nearest neighbours are listed, so longer bonds may be left out.", "The remaining notes are on the crystal's structure and ground state.", "The gap in r²SCAN is typically 20 to 30% too narrow, by our tests."], "caution": "Some of these results are doubtful; see the notes after them.", "values": {"host_band_gap_eV": 4.81, "stable_charges": [1, -1], "further_charges_may_be_stable": true, "transition_levels": [{"charges": "+1/-1", "above_valence_band_eV": 3.41, "below_conduction_band_eV": 1.41}]}, "structure": {"cell": {"a": 4.048, "b": 10.643, "c": 10.646}, "sites": [["Zr", "4c", 0, 0.1909, 0.25], ["Zr", "8f", 0, 0.1434, 0.5577], ["O", "4c", 0, 0.753, 0.25], ["O", "8f", 0, 0.0436, 0.1156], ["N", "8f", 0, 0.2987, 0.0789]], "relaxed_in": "r²SCAN", "starting_structure": "a calculated one from the Materials Project"}, "ground_state": {"method": "r²SCAN", "program": "our DFT code", "energy_above_hull_meV_per_atom": 7, "magnetic_order": "none"}, "notes_on_the_results": {"notes": ["As the Fermi level rises through the gap, the defect's charge seems to go from +1 to −1, then −2, then −3. (+1/−1) lies 3.41 eV above the valence-band top and 1.41 eV below the conduction-band bottom. It takes more than one electron at once (negative U), and there the charge 0 lies 1.11 eV higher. (−1/−2) isn't settled, and came out 4.53 eV above the valence-band top and 0.28 eV below the conduction-band bottom. (−2/−3) isn't settled, and came out 4.70 eV above the valence-band top and 0.11 eV below the conduction-band bottom.", "Counting from the valence-band top, the study from r²SCAN's energies, in HSE06's gap of 4.1 eV, has (+1/−1) at 2.80 eV; (−1/−2) at 3.97 eV. That puts (+1/−1) 1.28 eV and (−1/−2) 0.11 eV below HSE06's conduction-band bottom. Not all of that study's levels are settled.", "At a charge of +1, it has 1 N at 1.05 Å. At a charge of −1, it has 2 Zr at 2.08 Å and 1 O at 2.25 Å. At a charge of −2, with one unpaired electron and 80% of the atoms' spin on four Zr, it has 2 Zr at 2.00 Å and 1 O at 2.35 Å. At a charge of −3, it has 2 Zr at 1.92 Å, and one O atom has moved 0.8 Å away from it.", "That near the conduction-band bottom, and at so high a charge, (−1/−2) and (−2/−3) may not lie in the gap at all, given the error of the correction for the cell's size.", "Another form of this crystal is 4 meV per atom lower, so this one may be unstable to a distortion that this supercell can't hold."]}, "run_times": {"this_property": ["Our DFT code, r²SCAN DFPT permittivity and Born charges with their ground state (16 atoms, 48 k-points, further k-points of its own for the field's response): 24 s on 16 vCPUs (AMD EPYC).", "Our DFT code, RPA@r²SCAN dielectric matrix at one q-point with its ground state (16 atoms, 3 k-points, 957 empty bands, 150 eV screening cutoff): 25 s on 16 vCPUs (Intel Xeon).", "Our DFT code, DD-RSH-CAM single point (16 atoms, 24 k-points): 26 s on 16 vCPUs (AMD EPYC).", "Our DFT code, DD-RSH-CAM's screened stand-in single point with band energies (16 atoms, 24 k-points, bands at 2 k-points): 53 s on 16 vCPUs (Intel Xeon).", "Our DFT code, r²SCAN single point (16 atoms, 48 k-points): 5 s on 4 vCPUs (AMD EPYC 9R45).", "Our DFT code, HSE06 single point with band energies (16 atoms, 24 k-points, bands at 2 k-points): 43 s on 16 vCPUs (Intel Xeon).", "Our DFT code, r²SCAN single point with band energies (16 atoms, 96 k-points, bands at 4 k-points): 10 s on 4 vCPUs (AMD EPYC 9R45).", "Our DFT code, r²SCAN DFPT Γ-point phonons, permittivity and Born charges with their ground state (16 atoms, 48 k-points, further k-points of its own for the field's response): 45 s on 16 vCPUs (AMD EPYC).", "pydefect, finite-size charge corrections, 28 runs: 2 to 6 s each on 4 vCPUs, summing to 75 s.", "Its runs, timed or not, include those on the perfect crystal, and the semilocal search for the defect's structures."]}}